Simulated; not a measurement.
{"formula": "Hf2Ag3Au", "space_group": "P4mm", "property": "plasma frequency and Fermi velocity", "method": {"name": "r²SCAN", "program": "The DFT code and BoltzTraP2 26.3.1", "known_error": "In our tests on 28 metals, its plasma frequencies missed the measured ones by 13% in the median and were mostly too high, most of all in the magnets Fe and FeSn, at 1.7 and 2.6 times the measured."}, "notes": ["BoltzTraP2 interpolated the bands from 264 irreducible k-points. The sums over the Fermi surface are at 300 K, without spin–orbit coupling. The plasma frequency is Drude's, unscreened. All electrons are taken to have one mean free path λ, which isn't calculated. Correlations that make electrons heavier are left out.", "These are the figures of the magnetic order that is given, and can change much with that order."], "caution": "The crystal's structure or ground state is in some doubt; see the notes after the results.", "structure": {"cell": {"a": 3.523, "c": 8.887}, "sites": [["Hf", "1a", 0, 0, 0], ["Hf", "1b", 0.5, 0.5, 0.4936], ["Ag", "1a", 0, 0, 0.327], ["Ag", "1a", 0, 0, 0.6675], ["Ag", "1b", 0.5, 0.5, 0.8228], ["Au", "1b", 0.5, 0.5, 0.1626]], "relaxed_in": "r²SCAN", "starting_structure": "a calculated one from the Open Quantum Materials Database"}, "values": {"plasma_frequency_eV": 2.77, "rms_fermi_velocity_1e5_m_per_s": 4.1, "resistivity_times_mean_free_path_1e-16_ohm_m2": 29.2, "lowest_plasma_frequency_eV": 1.69, "highest_plasma_frequency_eV": 3.18, "resistivity_times_mean_free_path_along_best_axis_1e-16_ohm_m2": 22.9, "resistivity_times_mean_free_path_along_worst_axis_1e-16_ohm_m2": 64.9}, "ground_state": {"method": "r²SCAN", "program": "dft", "energy_above_hull_meV_per_atom": 84, "magnetic_order": "antiferromagnetic", "kind_of_order_is_decided_in_this_method": false}, "notes_on_the_results": {"notes": ["The plasma frequency is 3.18 eV in the ab plane and 1.69 along c, with a root mean square of 2.77. On their own k-mesh, these sums have 0.32 states per eV and atom at the Fermi level.", "The resistivity times λ is 22.9 × 10⁻¹⁶ Ω m² in the ab plane and 64.9 along c, with a harmonic mean of 29.2.", "The remaining notes are on the crystal's structure and ground state.", "The magnetic order is undecided, since the lowest states are too close to rank with confidence. DFT often gives a metal weak moments that the real one lacks, so this one's may not be real."]}, "run_times": {"this_property": ["r²SCAN single point with band energies, 5 runs (12 atoms, 392 k-points, spin-polarised): from 38 s (bands at 56 k-points) to 85 s (bands at 320 k-points) on 16 vCPUs (AMD EPYC), summing to 5.4 min.", "BoltzTraP2, band interpolation and Boltzmann transport, 3 runs (12 atoms, 16 bands): from 6 s (56 irreducible k-points) to 7 s (264 irreducible k-points) on 4 vCPUs (AMD EPYC), summing to 20 s.", "Together these used 88 vCPU-minutes."]}}